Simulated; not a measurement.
{"film": "HfSi", "face": "HfSi(210)", "precursor": "HfCl4", "co_reactants": ["SiHCl3", "H2"], "about": "A calculated cycle of thermal atomic layer deposition (ALD), in growth on one face of the film itself, so it says nothing of nucleation on another material. Its values are calculated, and use a measurement only where they say so. The precursor and the process may never have been tried, and volatility wasn't calculated. * marks an adsorbed species, (g) a gas and (s) a solid. Formulas show which atoms are joined, and no multiple bonds.", "caveat": "In rev-vdW-DF2's tests of this slab with Cl, CO and an adatom, a finer k-mesh than the energies' moved an energy of adsorption by up to 0.004 eV (0.2%), a wider cell (where the site was the same) by 0.009 eV (0.5%), and more held layers by 0.07 eV (4.1%), where the percentages are of those energies' mean size.", "series": ["Thermal ALD on HfSi(210) with SiHCl3 and then H2, in which the metal's precursor changes", "Thermal ALD on HfSi(210) from HfCl4, in which the co-reactant changes", "Thermal ALD from HfCl4 and SiHCl3 and then H2, in which the film or its face changes"], "conditions": "HfCl4 at 10 Pa for 2 s, then SiHCl3 at 100 Pa for 10 s, then H2 at 100 Pa for 10 s, each followed by 5 s in vacuum.", "method": {"slab": "The slab was cut from the crystal at rev-vdW-DF2's lattice (a = 6.878, b = 3.778, c = 5.234 Å), and is 6.0 Å thick, with its lowest 42% of atoms held and Si outermost. In rev-vdW-DF2 it had the lowest surface energy of 39 endings of 9 low-index faces that aren't polar, each in its smallest cell, at chemical potentials midway between those of the film's equilibria with its two neighbouring solids.", "dft": "Plane-wave PAW DFT in our DFT code. Each adsorbed fragment and each step was calculated alone on a slab about 11 to 14 Å wide. Learned potentials proposed poses and paths, and rev-vdW-DF2 gave the structures and the adsorbates' harmonic vibrations. r²SCAN+rVV10, optB88-vdW and RPBE are single points on those. optB88-vdW is close kin to rev-vdW-DF2, so their agreement shows little. RPBE has no dispersion, and can leave a molecule unbound on those structures, which acts as a false barrier to its landing, so its kinetics means little for bulky precursors.", "network": "The steps were listed by rule: the loss of each ligand, the scissions of small fragments, chosen transfers of H and of ligands, and the ways to volatile products. A step outside that list may be faster. A metal complex or silane that any of our cycles doses is taken only in the pose in which it lands, even where a step makes it on the face. Some have a form that is lower by 0.2 to about 2 eV, so such a step can be far too slow.", "rates": "Harmonic transition-state theory, on the adsorbates' own modes less a saddle's lowest, with those under 50 cm⁻¹ raised to that, and ideal gases with their full entropy. There's no tunnelling, and equivalent paths count once. Diffusion and a molecule's landing in its adsorbed state are assumed to have no barrier. An atom joins or leaves a solid, with no barrier, as a bare adatom. On a flat face a lone one usually lies well above the solid, so the last ligand may leave more easily at a real step or island. A metal atom can also do so with one of the face's O, as at a kink, and in a further run with one halogen. Either can give etching, which may or may not be real. Where DFT's layers of a compound film's own elements, or of Al or Zn, gather into islands, atoms also pass straight between those and the solids, which can speed etching as well as growth, though a step's values are a lone adatom's. Other atoms first have to leave theirs.", "simulation": "Our own mean-field rate equations, with 15 sites a nm² and nothing fitted to measurements, ran from the clean face for up to 100 cycles. Residues can go on building up for thousands, so even a growth that isn't marked as still changing may later fall, or stop. By-products never return, one with a metal, Si or B but no C or H leaves no faster than its vapour pressure in that functional allows (where it isn't also a reactant, and the calculated solids and 100 Pa of O2 can make it up; RPBE's is often many powers of ten above the others', and can give false etching), and the face keeps its structure. In a cycle, residues stay on top and block the face, and a solid that their chemical potentials favour is only noted. The precursor was also run by itself, on the steps that all its cycles on this face share, and once more with its metal's carbides, nitrides, oxides and phosphides free to grow and one atomic layer of the film within reach. Any carbon of its own can also become graphite, with no barrier, in a third such run, and in no other. In those three its own O, and its N except on a nitride, are crowded as its other fragments are. No other solid has a surface of its own, so the model can miss the growth of an oxide that ends a real window. The cycles ended sooner only where they repeated exactly, or were very slow to integrate. Any others are marked as still changing if their deposit varied by over 5% plus 0.005 atoms a nm² in the last 30, unless they swing. A swing's mean can depend on the time steps. The metal and each calculated compound of the film's two elements can grow, with no barrier to nucleation or to mixing, though a bare metal atom reaches a compound only through its pure solid, and one atomic layer of the earlier film can react in each cycle, or in the whole of a reactant's run by itself. Many windows rest on that depth. Si or B that nothing takes up stays adsorbed, so its dose limits itself by assumption. Bare foreign adatoms that are under 1e-20 a site name no solid, unless the face also holds islands of them, or bare carbon chains.", "crowding": "A fragment's binding weakens as in DFT's layers of it, or of one with the same two or more atoms other than H, and steeply beyond the densest, which a small cell can make too sharp for a large ligand. Any other, and NH3, is raised by the layer's spreading pressure times its van der Waals footprint, and if it's volatile by at most its binding. Any attraction in DFT's layers is left out, unless single atoms gather into islands. A gas with a calculated vapour pressure counts as volatile above 1e-4 Pa, a sharp switch that can itself start or stop the growth. Only this cycle's own layers lend their curves, so another cycle on this face may crowd the same fragment differently. A molecule that may lie on top of the layer takes almost no room, so one that evaporates slowly can pile up past a layer. A metal complex's saddle is raised as its reactants are, and any other by the mean of its two sides. There are no hydrogen bonds between unlike species, so NH3 and H2O are hindered too much. In 5678 of our rev-vdW-DF2 calculations of a fragment or a saddle in a layer of another, made after this rule was chosen, the mean rise was 0.52 eV, and 0.80 eV by this rule, whose mean error was 0.50 eV (77% of the rises' mean size). 40% of those layers were of O, CO, Cl or F, and 75% on pure metals. A full layer can jam, since a step's products need their whole size in it, which can give a false lack of growth. Growth can be very sensitive to those sizes: making one residue 7% smaller cut one cycle's a hundredfold, and giving fragments that differ only in H their own sizes, in place of one, moved some onsets by over 200 K, in several functionals alike. The model also assumes that H crowds only H, that bare metal atoms crowd only each other, that a co-reactant's own O, N, halogen, Si, B, Al or Zn species crowd only each other (but for O beside a halide or oxide precursor), and that all the rest crowd each other. In DFT's layers those groups do crowd each other. The assumption stands in for a real layer's defects and for reactions on top of it, so the groups' amounts can add up to more than a real face holds. One further run has a single group."}, "checks_against_measurements": ["This model missed our pass mark against published processes (70% of each outcome right, and temperatures within 50 K, better than guessing their median and 75% in order). So did an earlier version, whose cases guided its changes. It ran at its own doses, on flat faces, and is fitted to no case, but wasn't built blind to any. Growth counted, self-limited or not, at any temperature that the paper tried, unless one foreign solid stayed favoured. The figures are rev-vdW-DF2's. Its new cases are too few for a pass. Of 6 processes that grew the metal, it grew it in 3, but all of those are just old cases with one more dose. In 6 that grew an oxide or a nitride, it grew no metal, but nothing else either. For 7 precursors, its temperatures of decomposition were a mean 219 K from the published ones (42% of the absolute temperature; +162 K with its sign), or 120 K (23%; +40 K) if their carbon can become graphite, against 85 K for guessing their median. Many of the published ones are only upper bounds, and one is disputed. On the old cases, which are no test of the changes, it grew the metal in 19 of the 24 that did (RPBE in 4, and rev-vdW-DF2 in 2 if every adsorbate crowds every other), and wrongly in 3 of the 11 that didn't. It was off by 78 K (16%; +58 K) in 18 lowest reported temperatures of growth, against 47 K for guessing, and by 267 K (50%; +255 K) in 8 of decomposition, or 126 K (24%; +37 K) with graphite, against 86 K. Temperatures outside 50 to 650 °C count as those ends, and without graphite 9 of the 15 precursors didn't decompose below 650 °C. Most of the processes that grew the metal burn the ligands of Ru, Rh or Ir, and none confirms the model's growth from a chloride, or of a silicide or an aluminide.", "The model also missed our pass mark on published processes for Co, Cu, Ni, Pt, W and four nitrides, with no silicide or aluminide among them. They were listed beforehand, but the model was then changed after runs on closely related cycles, and a few weren't calculated. In rev-vdW-DF2 it grew the metal in 13 of 15 that did (7 if every adsorbate crowds every other, and 4 in RPBE), though two of those were only a Cu precursor's own decomposition. The count stayed at 13 until more of nitrogen's steps were added, which made it 14, but that came after these results had been seen, so the gain is no test. It grew the metal in just 2 of 12 more that had been set aside as poorer tests. It grew a conducting nitride in 2 of 10 that did, and only from 450 °C. Of 28 that gave an oxide, another nitride or nothing, it wrongly grew the conductor in 11 (4 with that crowding), and nothing in 14. With O₂ or O₃ as the only co-reactant, all 12 processes of Co, Cu, Ni and W really gave oxides, but it gave the metal in 7. It was off by a mean 122 K (23% of the absolute temperature; +89 K with its sign) in 11 lowest reported temperatures of growth, most of all on the nitrides, against 79 K for guessing their median. In 11 temperatures of decomposition, many only bounds and none on Cu or Ni, it was off by 264 K (51%; +264 K), or 135 K (26%; +84 K) with graphite, against 66 K. Those figures count as 650 °C the 2 that didn't grow below that, and the 7 that didn't decompose (1 with graphite).", "Against the tabulated enthalpies of 26 whole reactions of 12 precursors (halides, carbonyls and RuO₄), for each molecule of precursor, the mean absolute error was 1.57 eV (47% of the mean size) in rev-vdW-DF2, 1.59 (47%) in r²SCAN+rVV10, 1.94 (57%) in optB88-vdW and 1.76 (52%) in RPBE. Every one was too far uphill in every method, so the methods' spread doesn't show this error. VASP repeated three of them in all but RPBE, and was a further 0.05 to 0.36 eV uphill (2% to 13% of the error). In rev-vdW-DF2, 93 differences between them of over 0.3 eV (5.1 on average) were 15% off, and 95% had the right sign. So rev-vdW-DF2 missed our pass mark (0.5 eV and 15%). For 3 that burn two precursors' ligands, the mean absolute error was 5.53 eV (8.9% of the mean size) in rev-vdW-DF2, 4.46 (7.1%) in r²SCAN+rVV10, 5.67 (9.1%) in optB88-vdW and 4.88 (7.8%) in RPBE. So rev-vdW-DF2 missed our pass mark (the same).", "Against 15 barriers of small molecules on Ru, Rh, Ir and NiAl, derived from measurements (three are those of functionals that match molecular beams, one of them RPBE), the mean absolute error was 0.41 eV (46% of the mean size) in rev-vdW-DF2, 0.50 (55%) in r²SCAN+rVV10, 0.35 (39%) in optB88-vdW and 0.16 (18%) in RPBE. On average rev-vdW-DF2 put the 7 from the gas 0.56 eV (77%) too low, the 5 splittings on the surface 0.29 eV (31%) too low and the 3 recombinations 0.28 eV (22%) too high. In rev-vdW-DF2, 29 differences between them of over 0.2 eV (0.87 on average) were 58% off, and 86% had the right sign. So rev-vdW-DF2 missed our pass mark (0.2 eV and 25%, with differences under 50% off and 85% right in sign). RPBE met it. Trends between faces are barely tested. No measured case had a halogen, a precursor or a large ligand, or was on Mo or a silicide.", "Against 9 binding energies of H, O and small molecules on Ru, Rh and Ir, derived from measurements, the mean absolute error was 0.33 eV (29% of the mean size) in rev-vdW-DF2, 0.49 (43%) in r²SCAN+rVV10, 0.33 (29%) in optB88-vdW and 0.29 (25%) in RPBE. In rev-vdW-DF2, all of them were too strong. RPBE's error is mostly that of NH₃ and two alkanes, which it binds too weakly or not at all. In rev-vdW-DF2, 7 differences between them of over 0.2 eV (0.61 on average) were 25% off, and 100% had the right sign. So rev-vdW-DF2 missed our pass mark (0.2 eV and 25%, with differences under 50% off and 85% right in sign). Trends between faces are barely tested. No measured case had a halogen, a precursor or a large ligand, or was on Mo or a compound."], "this_network": {"fragments": 25, "steps": {"with a saddle": 30, "with no saddle on their lowest proposed path": 1, "dropped, since a fragment of theirs falls apart by itself": 2, "left out for want of a value": 1}, "layers": 7, "left_out": ["SiCl* + H* → HCl* + Si*"]}, "how_steps_are_given": "Each functional's list is the reaction energy and the barrier (electronic, in eV), and log10 of the rate constant per second at 200, 300 and 400 °C. All are for the bare face, and count from reactants that lie apart, so crowding changes them. A rate is the constant times each reactant's coverage, and a landing's is for one site at its dose's pressure. The bonds and the prefactor are rev-vdW-DF2's, and the prefactor goes with the electronic barrier at 300 °C. The lists of fastest steps rank only scissions, chosen transfers and desorption, and not additions or most other reverse steps, which may be faster.", "cycle": {"simulation": "rev-vdW-DF2's at 400 °C", "outcome": "no growth of HfSi", "route": "A closed route for one unit of film, which doesn't run at any useful rate. It's pieced together from the commonest steps in any of that simulation's cycles, with a preference for taking up a co-reactant and for ordinary by-products.", "net": {"reaction": "HfCl4(g) + 5/2 SiHCl3(g) + 3/2 H2(g) → HfSi(s) + 3/2 SiCl4(g) + 11/2 HCl(g)", "electronic energy, and free energy at 200, 300 and 400 °C with each gas at 1 bar, in eV": {"rev-vdW-DF2": [5.04, 3.93, 3.71, 3.48], "r²SCAN+rVV10": [5.27, 4.16, 3.93, 3.71], "optB88-vdW": [5.55, 4.44, 4.21, 3.99], "RPBE": [5.21, 4.1, 3.87, 3.65]}, "agreement": "The functionals agree on the sign at 300 °C, where they differ by up to 0.50 eV, or 13% of its mean size."}, "doses": [{"dose": "HfCl4", "sum": "HfCl4(g) + Si* → HfSi(s) + 4 Cl*", "steps": [{"step": "HfCl4(g) → HfCl4*", "rev-vdW-DF2": [-2.69, 0.0, 3.7, 3.6, 3.6], "r²SCAN+rVV10": [-2.87, 0.0, 3.7, 3.6, 3.6], "optB88-vdW": [-2.71, 0.0, 3.7, 3.6, 3.6], "RPBE": [-1.09, 0.0, 3.7, 3.6, 3.6]}, {"step": "HfCl4* → HfCl3* + Cl*", "rev-vdW-DF2": [0.08, 0.4, 8.4, 9.2, 9.7], "r²SCAN+rVV10": [0.07, 0.42, 8.2, 9.0, 9.5], "optB88-vdW": [0.05, 0.38, 8.7, 9.4, 9.8], "RPBE": [-0.21, 0.44, 8.0, 8.8, 9.4], "bonds_at_the_saddle": "Hf–Cl 3.12 Å", "log10_prefactor": 12.7}, {"step": "HfCl3* → HfCl2* + Cl*", "rev-vdW-DF2": [0.56, 0.81, 3.7, 5.1, 6.2], "r²SCAN+rVV10": [0.69, 0.95, 2.1, 3.9, 5.1], "optB88-vdW": [0.57, 0.85, 3.2, 4.8, 5.9], "RPBE": [0.62, 1.06, 1.0, 3.0, 4.4], "bonds_at_the_saddle": "Hf–Cl 3.42 Å", "log10_prefactor": 12.3}, {"step": "HfCl2* → HfCl* + Cl*", "rev-vdW-DF2": [1.06, 1.35, -1.1, 1.4, 3.1], "r²SCAN+rVV10": [1.22, 1.5, -2.7, 0.1, 2.0], "optB88-vdW": [1.03, 1.35, -1.1, 1.4, 3.1], "RPBE": [0.99, 1.22, 0.3, 2.6, 4.2], "bonds_at_the_saddle": "Hf–Cl 3.23 Å", "log10_prefactor": 13.3}, {"step": "HfCl* → Hf* + Cl*", "rev-vdW-DF2": [0.97, 1.15, 0.5, 2.6, 4.1], "r²SCAN+rVV10": [1.14, 1.3, -1.2, 1.2, 2.9], "optB88-vdW": [0.94, 1.16, 0.4, 2.5, 4.0], "RPBE": [0.93, 1.25, -0.6, 1.7, 3.4], "bonds_at_the_saddle": "Hf–Cl 3.28 Å", "log10_prefactor": 12.7}, {"step": "Hf* → Hf(s)", "reaction_energy_eV": {"rev-vdW-DF2": -1.46, "r²SCAN+rVV10": -1.71, "optB88-vdW": -1.49, "RPBE": -1.51}}, {"step": "Hf(s) + Si* → HfSi(s)", "reaction_energy_eV": {"rev-vdW-DF2": -1.74, "r²SCAN+rVV10": -1.95, "optB88-vdW": -1.7, "RPBE": -1.73}}]}, {"dose": "SiHCl3", "sum": "5/2 SiHCl3(g) + 4 Cl* → 3/2 SiCl4(g) + SiCl3* + 5/2 HCl(g)", "steps": [{"step": "SiHCl3(g) → SiHCl3*", "times": "5/2", "rev-vdW-DF2": [-1.71, 0.0, 4.8, 4.8, 4.8], "r²SCAN+rVV10": [-1.72, 0.0, 4.8, 4.8, 4.8], "optB88-vdW": [-1.68, 0.0, 4.8, 4.8, 4.8], "RPBE": [-0.52, 0.0, 4.8, 4.8, 4.8]}, {"step": "SiHCl3* → SiCl3* + H*", "times": "5/2", "rev-vdW-DF2": [-0.38, 0.01, 12.6, 12.6, 12.6], "r²SCAN+rVV10": [-0.31, 0.02, 12.5, 12.5, 12.5], "optB88-vdW": [-0.41, 0.01, 12.6, 12.6, 12.6], "RPBE": [-0.37, 0.01, 12.6, 12.6, 12.6], "bonds_at_the_saddle": "Si–H 1.78 Å", "log10_prefactor": 12.7}, {"step": "SiCl3* + Cl* → SiCl4*", "times": "3/2", "rev-vdW-DF2": [2.24, 2.47, -14.0, -9.4, -6.2], "r²SCAN+rVV10": [2.12, 2.45, -13.9, -9.3, -6.1], "optB88-vdW": [2.25, 2.51, -14.5, -9.8, -6.5], "RPBE": [1.84, 2.29, -12.2, -7.9, -4.9], "bonds_at_the_saddle": "Si–Cl 2.08 Å", "log10_prefactor": 12.2}, {"step": "SiCl4* → SiCl4(g)", "times": "3/2", "rev-vdW-DF2": [0.64, 0.64, 9.6, 10.6, 11.3], "r²SCAN+rVV10": [0.68, 0.68, 9.2, 10.3, 11.0], "optB88-vdW": [0.73, 0.73, 8.7, 9.8, 10.6], "RPBE": [-0.19, 0.0, 13.0, 13.1, 13.1], "log10_prefactor": 16.2}, {"step": "Cl* + H* → HCl(g)", "times": "5/2", "note": "No minimum was found for HCl*, whose pieces stand for it.", "rev-vdW-DF2": [1.99, 1.99, -5.9, -2.2, 0.3], "r²SCAN+rVV10": [2.1, 2.1, -7.0, -3.1, -0.4], "optB88-vdW": [2.07, 2.07, -6.7, -2.9, -0.2], "RPBE": [1.53, 1.53, -0.9, 1.9, 3.8], "log10_prefactor": 15.3}]}, {"dose": "H2", "sum": "SiCl3* + 3/2 H2(g) → 3 HCl(g) + Si*", "steps": [{"step": "SiCl3* → SiCl2* + Cl*", "rev-vdW-DF2": [-0.35, 0.08, 12.0, 12.1, 12.2], "r²SCAN+rVV10": [-0.3, 0.12, 11.6, 11.8, 12.0], "optB88-vdW": [-0.35, 0.07, 12.1, 12.2, 12.3], "RPBE": [-0.27, 0.07, 12.1, 12.3, 12.3], "bonds_at_the_saddle": "Si–Cl 2.87 Å", "log10_prefactor": 12.8}, {"step": "SiCl2* → SiCl* + Cl*", "rev-vdW-DF2": [-0.29, 0.1, 11.8, 12.0, 12.1], "r²SCAN+rVV10": [-0.3, 0.17, 11.0, 11.3, 11.5], "optB88-vdW": [-0.36, 0.06, 12.1, 12.3, 12.4], "RPBE": [-0.42, 0.11, 11.7, 11.9, 12.0], "bonds_at_the_saddle": "Si–Cl 2.88 Å", "log10_prefactor": 12.8}, {"step": "H2(g) → H2*", "times": "3/2", "rev-vdW-DF2": [-0.38, 0.0, 5.8, 5.7, 5.7], "r²SCAN+rVV10": [-0.44, 0.0, 5.8, 5.7, 5.7], "optB88-vdW": [-0.37, 0.0, 5.8, 5.7, 5.7], "RPBE": [-0.18, 0.0, 5.5, 5.4, 5.4]}, {"step": "SiCl* → Cl* + Si*", "rev-vdW-DF2": [-0.46, 0.15, 11.3, 11.6, 11.8], "r²SCAN+rVV10": [-0.58, 0.17, 11.1, 11.4, 11.6], "optB88-vdW": [-0.44, 0.18, 11.0, 11.3, 11.5], "RPBE": [-0.55, 0.18, 10.9, 11.3, 11.5], "bonds_at_the_saddle": "Si–Cl 2.59 Å", "log10_prefactor": 12.9}, {"step": "H2* → 2 H*", "times": "3/2", "rev-vdW-DF2": [-0.09, 0.58, 7.4, 8.3, 8.9], "r²SCAN+rVV10": [-0.1, 0.61, 7.2, 8.1, 8.7], "optB88-vdW": [-0.05, 0.62, 7.1, 8.0, 8.7], "RPBE": [0.03, 0.65, 6.7, 7.7, 8.4], "bonds_at_the_saddle": "H–H 1.29 Å", "log10_prefactor": 13.4}, {"step": "Cl* + H* → HCl(g)", "times": "3", "values": "as above"}]}]}, "competing_reactions": {"fastest_steps_of_each_reactant_and_ligand": {"HfCl4*": [{"step": "HfCl4* → HfCl3* + Cl*", "values": "as above"}, {"step": "HfCl4* + Si* → HfCl3* + SiCl*", "rev-vdW-DF2": [0.54, -3.3, -0.5, 1.4], "r²SCAN+rVV10": [0.65, 1.63, -4.8, -1.8, 0.3], "optB88-vdW": [0.49, 1.49, -3.3, -0.6, 1.4], "RPBE": [0.34, 1.53, -3.7, -0.9, 1.1], "bonds_at_the_saddle": "Hf–Cl 3.77 Å, Cl–Si 2.15 Å", "log10_prefactor": 12.5}, {"step": "HfCl4* + H* → HfCl3* + Cl* + H*", "note": "No minimum was found for HCl*, whose pieces stand for it.", "rev-vdW-DF2": [0.08, -8.0, -4.1, -1.4], "r²SCAN+rVV10": [0.07, 2.16, -8.8, -4.8, -2.0], "optB88-vdW": [0.05, 2.13, -8.5, -4.5, -1.7], "RPBE": [-0.21, 1.86, -5.6, -2.1, 0.3], "bonds_at_the_saddle": "Hf–Cl 4.29 Å, Cl–H 1.40 Å", "log10_prefactor": 14.2}, {"step": "HfCl4* → HfCl4(g)", "rev-vdW-DF2": [2.69, 2.69, -10.3, -5.5, -2.2], "r²SCAN+rVV10": [2.87, 2.87, -12.2, -7.1, -3.5], "optB88-vdW": [2.71, 2.71, -10.5, -5.6, -2.3], "RPBE": [1.09, 1.09, 6.8, 8.6, 9.8], "log10_prefactor": 18.2}], "SiHCl3*": [{"step": "SiHCl3* → SiCl3* + H*", "values": "as above"}, {"step": "SiHCl3* → SiHCl2* + Cl*", "rev-vdW-DF2": [-0.91, 0.09, 11.4, 11.5, 11.7], "r²SCAN+rVV10": [-0.88, 0.16, 10.6, 10.9, 11.1], "optB88-vdW": [-1.02, 0.05, 11.8, 11.9, 12.0], "RPBE": [-0.94, 0.07, 11.5, 11.7, 11.8], "bonds_at_the_saddle": "Si–Cl 2.90 Å", "log10_prefactor": 12.3}, {"step": "SiHCl3* → SiHCl3(g)", "rev-vdW-DF2": [1.71, 1.71, -1.2, 1.9, 4.0], "r²SCAN+rVV10": [1.72, 1.72, -1.2, 1.8, 4.0], "optB88-vdW": [1.68, 1.68, -0.9, 2.1, 4.2], "RPBE": [0.52, 0.52, 11.5, 12.4, 12.9], "log10_prefactor": 16.9}], "H2*": [{"step": "H2* → H2(g)", "rev-vdW-DF2": [0.38, 0.38, 11.0, 11.6, 11.9], "r²SCAN+rVV10": [0.44, 0.44, 10.4, 11.1, 11.5], "optB88-vdW": [0.37, 0.37, 11.2, 11.7, 12.1], "RPBE": [0.18, 0.18, 13.0, 13.1, 13.1], "log10_prefactor": 14.9}, {"step": "H2* → 2 H*", "values": "as above"}, {"step": "H2* + Cl* → Cl* + 2 H*", "note": "No minimum was found for HCl*, whose pieces stand for it.", "rev-vdW-DF2": [-0.09, 1.49, -2.6, 0.1, 1.9], "r²SCAN+rVV10": [-0.1, 1.54, -3.1, -0.3, 1.6], "optB88-vdW": [-0.05, 1.58, -3.6, -0.7, 1.3], "RPBE": [0.03, 1.55, -3.2, -0.5, 1.5], "bonds_at_the_saddle": "H–H 1.56 Å, H–Cl 1.34 Å", "log10_prefactor": 13.2}]}, "the_precursor_alone": {"about": "One dose and purge of the precursor on the clean face at 400 °C, in rev-vdW-DF2's simulation.", "gases_given_off_less_taken_up_per_nm2": {"HfCl4(g)": -1.1}, "left_on_each_nm2": {"Cl*": 0.98, "HfCl3*": 0.97, "HfCl4*": 0.098, "Si*": 0.06}, "one_of_its_routes": "HfCl4(g) → HfCl3* + Cl*", "steps": [{"step": "HfCl4(g) → HfCl4*", "values": "as above"}, {"step": "HfCl4* → HfCl3* + Cl*", "values": "as above"}]}, "by_thermodynamics": {"about": "Each reactant's most favourable overall reaction by itself or with the film, whatever its rate, among the calculated solids and this network's gases, by rev-vdW-DF2's free energy at 300 °C.", "HfCl4": "none", "SiHCl3": {"reaction": "5/2 HfSi(s) + SiHCl3(g) → 7/4 HfSi2(s) + 3/4 HfCl4(g) + 1/2 H2(g)", "electronic energy, and free energy at 200, 300 and 400 °C with each gas at 1 bar, in eV": {"rev-vdW-DF2": [-0.91, -1.11, -1.15, -1.18], "r²SCAN+rVV10": [-0.71, -0.92, -0.95, -0.99], "optB88-vdW": [-0.93, -1.14, -1.17, -1.21], "RPBE": [-0.88, -1.08, -1.11, -1.15]}, "agreement": "The functionals agree on the sign at 300 °C, where they differ by up to 0.22 eV, or 20% of its mean size."}, "H2": "none"}, "decomposition_in_the_gas": {"method": "Single points in Gaussian bases in our DFT code, on PBE0-D3(BJ) structures, for the single steps that a search with the learned potential OrbMol-v2 found likeliest. Saddles have transition-state theory's rates, and bonds that break without one a ceiling, from rejoining at every collision. The rates are for 10 Pa of the vapour in 100 Pa of N2, and are forward ones alone, so less is lost where the products rejoin. Surfaces, chains and routes of several steps aren't counted, and can be far faster. Against 5 measured rates of silanes' and aluminium alkyls' eliminations at high pressure, the rates were off by a mean factor of 18.1 in ωB97M-V, 19.8 in PBE0-D3(BJ) and 86.0 in r²SCAN-D4. As free-energy barriers, in ωB97M-V, 8 differences between them of over 0.2 eV (0.68 on average) were 29% off, and 100% had the right sign. So ωB97M-V missed our pass mark (tenfold, with differences under 50% off and 85% right in sign). No transition metal's rate was checked, nor the slowing at low pressure. These rates aren't in the simulation.", "HfCl4": {"fastest_at_400_°C": "HfCl4 → HfCl3 + Cl", "log10 of a ceiling on the calculated channels' forward rate per second at 200, 300 and 400 °C": {"ωB97M-V": [-38.3, -28.7, -22.1], "PBE0-D3(BJ)": [-37.9, -28.4, -21.9], "r²SCAN-D4": [-38.5, -28.9, -22.3], "ωB97M(2)": [-38.2, -28.6, -22.1], "CCSD(T)": [-38.0, -28.5, -22.0]}}, "SiHCl3": {"fastest_at_400_°C": "SiHCl3 → SiCl2 + HCl", "log10 of the calculated channels' forward rate per second at 200, 300 and 400 °C": {"ωB97M-V": [-18.0, -12.5, -8.6], "PBE0-D3(BJ)": [-16.2, -11.0, -7.4], "r²SCAN-D4": [-15.6, -10.5, -7.0], "ωB97M(2)": [-18.8, -13.1, -9.2], "CCSD(T)": [-18.4, -12.8, -8.9]}}, "H2": {"fastest_at_400_°C": "H2 → 2 H", "log10 of a ceiling on the calculated channels' forward rate per second at 200, 300 and 400 °C": {"ωB97M-V": [-39.8, -31.6, -25.8], "PBE0-D3(BJ)": [-38.0, -30.1, -24.5], "r²SCAN-D4": [-39.4, -31.3, -25.6], "ωB97M(2)": [-39.8, -31.6, -25.8], "CCSD(T)": [-40.2, -31.9, -26.1]}}}}, "simulated_growth": {"about": "Simulated every 25 °C. Growth is the metal's atoms a nm² in the last cycle, and counts from 0.15. It's unlimited, as in chemical vapour deposition, if it's over 30 or if a dose of the precursor by itself still deposits over a quarter as much after 200 to 1,900 s of it, on the shared steps, which lack any traps or routes that this cycle's add. That deposit may then still be changing, by tenfold or more. What one reactant deposits otherwise is named at about that share, and etching is a net loss of the metal. Such rates assume an endless supply of gas. Self-limited growth needn't be saturated, since the cycle may clear the residues that stop a reactant by itself. A window is where growth is self-limited, the metal's share of the deposit is within 9 at.% of the film's, the precursor doesn't go on depositing with its residues, and no foreign solid is named. One is named only if it's favoured at the end of every dose (in unlimited growth, of the precursor's), among the elements and the incomplete set of compounds, nearly all binary, that were calculated. The face also has to hold over one atom a nm² of each of its foreign elements, even if only in whole ligands, so a solid may be favoured within a window too. Of several, the one that gains most for each of its atoms is named, though another may be more stable. All four functionals put every checked deposition from a halide, a carbonyl or RuO4 too far uphill, by about half of its enthalpy's mean size, so a lack of growth, or etching, may be false even where they agree.", "doubt": "In rev-vdW-DF2 at 200 to 225 °C a dose converts or removes nearly all of the main solid in the one layer within reach, so with a deeper reach it might go on.", "rev-vdW-DF2": {"outcomes": {"50 °C": "no growth of HfSi, with solid HfCl3 favoured", "75 to 175 °C": "no growth of HfSi", "200 to 225 °C": "no growth of HfSi; a dose converts or removes nearly all of the main solid within reach, so the amounts may depend on that assumed depth", "250 to 525 °C": "no growth of HfSi", "550 °C": "no growth of HfSi; a dose converts or removes nearly all of the main solid within reach, so the amounts may depend on that assumed depth", "575 to 625 °C": "etching; a dose converts or removes nearly all of the main solid within reach, so the amounts may depend on that assumed depth", "650 °C": "etching"}, "°C": [100, 150, 200, 250, 300, 350, 400], "Hf in a cycle": [0, 0, 0, 0, 0, 0, 0], "Si in a cycle": [0.0053, 0, 0, 0, 0, 0, 0], "Hf from the precursor alone": [0, 0, 0, 0, 0, 0, 0], "still_changing_in_the_last_cycle": "125 °C", "at_400_°C_where_the_cycles_give_no_growth": {"left_on_each_nm2": {"Si*": 3.1, "Cl*": 2.7}}}, "r²SCAN+rVV10": {"outcomes": {"50 to 125 °C": "no growth of HfSi, with solid HfCl3 favoured", "150 °C": "no growth of HfSi", "175 °C": "no growth of HfSi; a dose converts or removes nearly all of the main solid within reach, so the amounts may depend on that assumed depth", "200 to 225 °C": "no growth of HfSi", "250 to 375 °C": "no growth of HfSi; a dose converts or removes nearly all of the main solid within reach, so the amounts may depend on that assumed depth", "400 to 650 °C": "no growth of HfSi"}, "°C": [100, 150, 200, 250, 300, 350, 400], "Hf in a cycle": [0, 0, 0, 0, 0, 0, 0], "Si in a cycle": [0, 0, 0.022, 0, 0, 0, 0], "Hf from the precursor alone": [0, 0, 0, 0, 0, 0, 0], "still_changing_in_the_last_cycle": "200 to 225 °C", "at_400_°C_where_the_cycles_give_no_growth": {"left_on_each_nm2": {"Si*": 8.0, "Cl*": 3.0}}}, "optB88-vdW": {"outcomes": {"50 to 200 °C": "no growth of HfSi, with solid HfCl3 favoured", "225 to 550 °C": "no growth of HfSi", "575 to 650 °C": "etching"}, "°C": [100, 150, 200, 250, 300, 350, 400], "Hf in a cycle": [0, 0, 0, 0, 0, 0, 0], "Si in a cycle": [0, 0, 0, 0, 0, 0, 0], "Hf from the precursor alone": [0, 0, 0, 0, 0, 0, 0], "at_400_°C_where_the_cycles_give_no_growth": {"left_on_each_nm2": {"Cl*": 3.5, "Si*": 2.9}}}, "RPBE": {"outcomes": {"50 to 275 °C": "no growth of HfSi", "300 to 400 °C": "no growth of HfSi; a dose converts or removes nearly all of the main solid within reach, so the amounts may depend on that assumed depth", "425 to 600 °C": "no growth of HfSi", "625 to 650 °C": "etching"}, "°C": [100, 150, 200, 250, 300, 350, 400], "Hf in a cycle": [0, 0, 0, 0, 0, 0, 0], "Si in a cycle": [0, 0, 0, 0, 0, 0, 0], "Hf from the precursor alone": [0, 0, 0, 0, 0, 0, 0], "at_400_°C_where_the_cycles_give_no_growth": {"left_on_each_nm2": {}, "most_limiting_step": "HfCl* → Hf* + Cl*, in the dose and purge of HfCl4. Its barrier on the bare face is 1.25 eV. Made ten times faster both ways, it raises the growth a few cycles later from 1e-05 to 0.0001, the most of 27 tried that pile up no residue. Over the last 20 of 200 more cycles the mean growth is 0.0001 with that haste, and 1e-05 without. It makes a bare adatom, which real growth may not need."}}, "rev-vdW-DF2, if every adsorbate crowds every other": {"50 to 175 °C": "no growth of HfSi, with solid HfCl3 favoured", "200 to 250 °C": "no growth of HfSi", "275 to 300 °C": "no growth of HfSi; a dose converts or removes nearly all of the main solid within reach, so the amounts may depend on that assumed depth", "325 to 525 °C": "no growth of HfSi", "550 to 575 °C": "no growth of HfSi; a dose converts or removes nearly all of the main solid within reach, so the amounts may depend on that assumed depth", "600 °C": "etching; a dose converts or removes nearly all of the main solid within reach, so the amounts may depend on that assumed depth", "625 to 650 °C": "etching"}, "rev-vdW-DF2, if a metal atom can join or leave the film with one halogen, as at a kink": {"50 °C": "no growth of HfSi, with solid HfCl3 favoured", "75 to 175 °C": "no growth of HfSi", "200 to 225 °C": "no growth of HfSi; a dose converts or removes nearly all of the main solid within reach, so the amounts may depend on that assumed depth", "250 to 325 °C": "no growth of HfSi", "350 to 450 °C": "etching", "475 to 650 °C": "etching; a dose converts or removes nearly all of the main solid within reach, so the amounts may depend on that assumed depth"}}, "one_simulated_cycle": {"about": "Cycle 100 of rev-vdW-DF2's simulation at 400 °C, on each nm². Only the largest amounts are given.", "doses": [{"dose": "HfCl4", "gases_given_off_less_taken_up": {"HfCl4(g)": -0.097}, "left_after_its_purge": {"Si*": 3.1, "Cl*": 2.8, "HfCl3*": 0.069}, "change_in_solids": {}}, {"dose": "SiHCl3", "gases_given_off_less_taken_up": {"SiHCl3(g)": -37000, "SiCl2(g)": 37000, "HCl(g)": 37000, "H2(g)": 15, "SiCl4(g)": 10, "SiH2Cl2(g)": 2.2, "HfCl4(g)": 0.097}, "left_after_its_purge": {"Cl*": 7.2, "SiCl3*": 3.3}, "change_in_solids": {"HfSi(s)": -0.64, "Hf5Si4(s)": 0.12, "HfSi2(s)": -0.053, "Hf3Si2(s)": 0.032}}, {"dose": "H2", "gases_given_off_less_taken_up": {"HCl(g)": 14, "H2(g)": -7.2, "SiHCl3(g)": 0.0073}, "left_after_its_purge": {"Si*": 3.1, "Cl*": 2.7}, "change_in_solids": {"HfSi(s)": 0.64, "Hf5Si4(s)": -0.12, "HfSi2(s)": 0.053, "Hf3Si2(s)": -0.032}}]}, "simulated_window_up_to_400_°C": {"rev-vdW-DF2": "none", "r²SCAN+rVV10": "none", "optB88-vdW": "none", "RPBE": "none", "agreement": "No functional has one.", "rev-vdW-DF2, if every adsorbate crowds every other": "none", "rev-vdW-DF2, if the steps whose tops weren't found have no barrier": "none", "rev-vdW-DF2, if a metal atom can join or leave the film with one halogen, as at a kink": "none"}}